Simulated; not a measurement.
{"subject": "Segregation of W in place of Ni to the coincidence interface of NiAl(110) with bcc Ta(110)", "series": ["Guests in place of Ni at the coincidence interface of NiAl(110) with bcc Ta(110), in which the guest changes", "W in place of Ni at the interfaces of NiAl (CsCl type), in which the other material or the faces that meet changes"], "method": "Plane-wave PAW r²SCAN, at a cutoff of 480 eV, with no spin–orbit coupling, zero-point energy or entropy. The periodic cell has 132 sites and one guest for every 0.70 nm² of the interface, 8.6 Å from its images. Its size is fixed, and its second interface, whose atoms are held, is 16.5 Å away across the NiAl. The learned potential PET-MAD proposed forms at the interface from 29 starts. r²SCAN relaxed 4 of those forms, mostly the likeliest to be lowest. The perfect crystal, in a cell of 128 sites, was searched likewise. Throughout, the perfect crystal included, the guest replaces one Ni atom. It may prefer another sort of site, which isn't compared here. The interface has more symmetry than the whole cell, so some of the forms that were relaxed may be near copies. Only the lowest of any that match is listed. A guest beside a vacancy wasn't tried, and a large one may lie lower there. Nor was it tried on the sites of the Ta or inside that, where it may lie lower. Relaxations ran to 0.015 eV/Å, looser than the program's default, on 6 k-points with a Gaussian smearing of 0.25 eV. Each energy is a single point on 34 k-points, at a smearing of 0.15 eV, with a search for lower electronic states, extrapolated to no smearing. In those the program solves a few k-points and interpolates to the rest, which isn't its default, and the search's trials take a coarser mesh. The other cells' meshes are about as dense. The other methods are such single points on r²SCAN's lowest structures, scaled to their own volume of NiAl: PBEsol (360 eV, lengths × 0.9993) and RPBE (360 eV, lengths × 1.0186). Neighbours are an element's atoms up to 1.25 times as far as its nearest. A Bader charge is left out where the program warned that the basins are ill-defined. A segregation energy is a form's energy less that of the guest's lowest form in the perfect crystal, so a negative one means that the interface binds it. The perfect crystal's lowest form was also relaxed in r²SCAN in a cell of 432 sites. That changes its lowest energy by -0.12 eV in r²SCAN, and the segregation energies count from there. PBEsol and RPBE take r²SCAN's change. Whether the guest would dissolve or precipitate isn't tested.", "known_errors": "In our tests on 6 cases at interfaces, twice the area moved the lowest segregation energy by 0.04 eV on average (8% of the mean size, and at most 0.11 eV), and the change in the work of separation by 0.07 eV on average (8% of the mean size, and at most 0.18 eV). Harder searches on other potentials found a form over 0.05 eV lower, in the bulk or at the interface, in none of 20 random cases, and on the faces in 4 of 20. None of those tests had a compound wire or SiO2. ", "lab_check": "Too few measurements could be compared to pass or fail our segregation energies at interfaces. Against the only one, a loosely measured enthalpy at Al's interface with Al₂O₃, r²SCAN bound the guest too weakly, by 57% of the measured size.", "clean_interface": {"method": "r²SCAN", "surface_cells_of_wire_and_partner": [2, 3], "angle_between_their_shortest_lattice_vectors_deg": 0.0, "wire_strain_percent": 0, "partner_principal_strains_percent": [0.1, 0.1], "wire_thickness_A": 16.5, "partner_thickness_A": 9.3, "wire_atoms_in_a_full_layer": 12, "wire_atoms_added_at_the_interface": 12, "wires_outer_layers": [{"atoms": 12, "spacing_from_the_partners_first_layer_A": 2.31}], "pairs_across_the_interface": {"Al-Ta": {"shortest_A": 2.77, "within_3.49_A": {"pairs_per_nm2": 25.9, "mean_A": 2.9}}, "Ni-Ta": {"shortest_A": 2.67, "within_3.53_A": {"pairs_per_nm2": 25.9, "mean_A": 2.96}}}, "work_of_separation_J_m2": 3.84, "parted_face": "The faces keep the interface's own arrangement or number of atoms, so they aren't both perfect.", "work_of_adhesion_against_a_perfect_face_J_m2": 3.85, "work_of_parting_one_layer_within_the_wire_J_m2": 3.53, "found_by": "learned potentials' searches over translations and the number of the wire's formula units, with the lowest forms relaxed in r²SCAN. The orientation and termination were chosen, and the interface was kept sharp."}, "in_the_perfect_crystal": [{"form": "in place of Ni", "r²SCAN": {"site_without_the_guest": {"neighbours": "8 Al at a mean 2.48 Å and 6 Ni at a mean 2.86 Å", "Voronoi_volume_A3": 11.7}, "guest_to_neighbours_A": {"Al": [2.56, 2.56, 2.56, 2.56, 2.56, 2.56, 2.56, 2.56], "Ni": [2.89, 2.89, 2.89, 2.89, 2.9, 2.9]}, "guest_Voronoi_volume_A3": 12.7, "largest_move_of_the_host_A": 0.08, "guest_Bader_charge_e": -3.3}}], "at_the_interface": [{"form": "in place of Ni, 1.1 Å from the plane (the roomiest site)", "r²SCAN": {"site_without_the_guest": {"neighbours": "6 Al at a mean 2.51 Å, 2 Ta at a mean 2.70 Å and 4 Ni at a mean 2.87 Å", "Voronoi_volume_A3": 13.4}, "guest_to_neighbours_A": {"Al": [2.57, 2.58, 2.61, 2.62, 2.71, 2.71], "Ta": [2.64, 2.64], "Ni": [2.9, 2.91, 3.03, 3.03]}, "guest_Voronoi_volume_A3": 14.6, "largest_move_of_the_host_A": 0.12, "guest_Bader_charge_e": -2.22, "segregation_energy_eV": -0.86}}, {"form": "in place of Ni, 1.1 Å from the plane", "r²SCAN": {"site_without_the_guest": {"neighbours": "6 Al at a mean 2.47 Å, 2 Ta at a mean 2.67 Å and 4 Ni at a mean 2.88 Å", "Voronoi_volume_A3": 12.7}, "guest_to_neighbours_A": {"Al": [2.54, 2.54, 2.57, 2.58, 2.62, 2.62], "Ta": [2.64, 2.64], "Ni": [2.92, 2.93, 2.93, 2.93]}, "guest_Voronoi_volume_A3": 13.7, "largest_move_of_the_host_A": 0.12, "guest_Bader_charge_e": -2.6, "segregation_energy_eV": -0.61}}, {"form": "in place of Ni, 3.2 Å from the plane (the tightest site)", "r²SCAN": {"site_without_the_guest": {"neighbours": "8 Al at a mean 2.48 Å and 6 Ni at a mean 2.87 Å", "Voronoi_volume_A3": 11.7}, "guest_to_neighbours_A": {"Al": [2.54, 2.54, 2.55, 2.55, 2.55, 2.56, 2.56, 2.58], "Ni": [2.88, 2.89, 2.89, 2.91, 2.92, 2.93]}, "guest_Voronoi_volume_A3": 12.7, "largest_move_of_the_host_A": 0.11, "segregation_energy_eV": 0.03}}], "lowest_form": {"segregation_energy_eV": {"r²SCAN": -0.86, "PBEsol": -0.89, "RPBE": -0.75}, "agreement": "The methods agree on the sign. In r²SCAN, PBEsol and RPBE the interface binds the guest. They span 0.14 eV, or 16% of the largest."}, "cohesion": {"method": "The cell is parted between its two materials by 13 Å of vacuum, with a dipole correction, and relaxed. The change in the work of separation is the guest's energy on the faces less that in its lowest form at the interface (Rice and Wang's measure), so a positive one strengthens it and a negative one embrittles it. This is ideal brittle parting, with no plasticity, and it matters only as far as the guest gathers there. r²SCAN relaxed 3 of the potential's forms on the faces. The two materials stay joined at the cell's second interface.", "lab_check": "This sort missed its lab check, of the sign of a guest's effect on adhesion. With the guest in the lowest form that counted on either face, r²SCAN (in some cases r²SCAN+rVV10) had the right sign in 12 of 13 cases where it lowers a measured adhesion, and in 6 of 11 where it raises one (3 of 11 before we found values on oxides' faces unsound, and stopped counting them). With the guest kept on the wire's face those were 9 of 13 and 9 of 11. Most of the measurements are loose, and a bare face can be far more reactive than a real one.", "doubts": ["Some of these results are doubtful; see the notes after them."], "with_the_guest_on_the_face_of_the_wire": {"form": "in place of Ni, in the outermost plane of the face of NiAl", "r²SCAN": {"site_without_the_guest": {"neighbours": "6 Al at a mean 2.46 Å and 4 Ni at a mean 2.83 Å"}, "guest_to_neighbours_A": {"Al": [2.57, 2.57, 2.58, 2.58, 2.59, 2.6], "Ni": [2.86, 2.86, 2.94, 2.95]}, "largest_move_of_the_host_A": 0.12, "guest_Bader_charge_e": -2.32, "change_in_work_function_eV": -0.08, "segregation_energy_eV": -0.1}, "change_in_work_of_separation_eV_per_guest": {"r²SCAN": 0.76, "PBEsol": 0.85, "RPBE": 0.76}, "at_this_coverage": {"r²SCAN": {"J_m2": 0.18, "percent_of_the_clean_work": 4.6}}, "agreement": "The methods agree on the sign. In r²SCAN, PBEsol and RPBE it raises the work of separation of the interface. They span 0.09 eV, or 11% of the largest."}, "with_the_guest_on_the_face_of_the_other_material": {"form": "1.7 Å beyond the outermost plane of the face of Ta, with one Ni site left empty on the other face", "r²SCAN": {"site_without_the_guest": {"neighbours": "6 Al at a mean 2.46 Å and 4 Ni at a mean 2.83 Å"}, "guest_to_neighbours_A": {"Ta": [2.49, 2.49, 2.77, 2.78]}, "largest_move_of_the_host_A": 0.14, "guest_Bader_charge_e": -0.69, "change_in_work_function_eV": -0.52, "segregation_energy_eV": 0.4}, "change_in_work_of_separation_eV_per_guest": {"r²SCAN": 1.26, "PBEsol": 1.46, "RPBE": 1.2}, "at_this_coverage": {"r²SCAN": {"J_m2": 0.29, "percent_of_the_clean_work": 7.6}}, "agreement": "The methods agree on the sign. In r²SCAN, PBEsol and RPBE it raises the work of this parting, which isn't the easiest. They span 0.26 eV, or 18% of the largest."}, "notes_on_the_results": {"doubts": ["The clean NiAl parts more easily within itself, so this isn't where the joint would break, and its own atoms may also gain by staying on the other face."]}}, "structure": {"about": "The lowest form at the interface, relaxed in r²SCAN, in Å, from the guest outwards. The interface is normal to z.", "cell": [[8.591, 0.0, 0.0], [2.864, 8.099, 0.0], [1.908, 0.719, 25.813]], "atoms": "W 0.00 0.00 0.00; Al -1.41 -2.14 -0.26; Al 1.41 2.14 -0.26; Al -1.51 2.12 -0.24; Al 1.52 -2.12 -0.24; Ta -0.21 1.50 2.16; Ta 0.23 -1.49 2.16; Al -1.44 -0.01 -2.29; Al 1.45 -0.01 -2.29; Ni -2.89 0.00 -0.25; Ni 2.89 0.00 -0.25; Ni 0.00 2.00 -2.27; Ni 0.01 -2.01 -2.27; Ta -2.62 -1.38 2.08; Ta 2.64 1.38 2.08; Ta -3.07 1.40 2.09; Ta 3.08 -1.39 2.09; Ni -2.85 -2.03 -2.31; Ni 2.86 2.02 -2.31; Ni -2.87 2.01 -2.31; Ni 2.88 -2.02 -2.31; Ni 0.01 -0.01 -4.31; Ta -1.42 0.00 4.43; Ta 1.46 0.00 4.43; Al -4.24 -2.05 -0.28; Al 4.25 2.05 -0.28; Ta 1.44 4.06 2.06; Al -4.29 -0.01 -2.30; Al 1.44 -4.05 -2.28; Al -1.43 -4.06 -2.29; Ni -2.88 -4.02 -0.23; Ni 2.89 4.02 -0.23; Al -1.43 2.01 -4.31; Al 1.43 2.02 -4.31; Al -1.42 -2.04 -4.32; Al 1.44 -2.04 -4.32; Ni -2.85 -0.01 -4.31; Ni 2.86 -0.01 -4.31; Ta 0.51 2.73 4.46; Ta -0.52 -2.72 4.47; Ta 2.35 -2.71 4.44; Ta -2.36 2.72 4.43; Ni 0.01 -4.05 -4.30; Ta 4.32 0.00 4.39; Ta 3.37 2.70 4.43; Ta -3.38 -2.69 4.44; Ta -4.30 -3.97 2.04; Ta 4.31 3.99 2.04; Al -4.29 -4.06 -2.29; Al 4.30 2.01 -4.32; Al -4.29 -2.04 -4.33; Al -1.43 -0.02 -6.33; Al 1.44 -0.02 -6.33; Ni -2.86 -4.07 -4.30; Ni 0.00 2.01 -6.34; Ni 0.01 -2.04 -6.34; Ta -0.43 1.37 6.72; Ta 0.47 -1.34 6.77; Ni -5.72 -4.05 -0.23; Ni -2.86 2.01 -6.34; Ni 2.87 2.00 -6.34; Ni -2.86 -2.03 -6.34; Ni 2.87 -2.04 -6.34; Ta 2.44 1.37 6.72; Ta -2.40 -1.34 6.76; Ta -3.30 1.37 6.71; Al -4.29 -0.02 -6.33; Ta 3.33 -1.34 6.76; Al -1.43 -4.07 -6.33; Al 1.44 -4.07 -6.33; Ta 1.40 4.04 6.74; Ta -1.46 4.04 6.72; Ni -5.72 -4.06 -4.30; Ni 0.01 -0.02 -8.35; Al -4.29 -4.06 -6.33; Al -1.43 2.01 -8.36; Al 1.44 2.00 -8.36; Al -1.43 -2.05 -8.36; Al 1.44 -2.05 -8.36; Ni -2.86 -0.02 -8.36; Ni 2.87 -0.03 -8.36; Ta 4.27 4.03 6.72; Ta -1.11 0.07 9.05; Ta 1.76 0.07 9.05; Ni 0.00 -4.07 -8.36; Ta -0.80 -2.77 9.05; Ta 0.48 2.70 9.12; Al 4.30 2.00 -8.35; Al -4.29 -2.05 -8.36; Ta 2.06 -2.77 9.05; Ni -2.86 -4.07 -8.36; Ta -2.38 2.70 9.12; Ta 3.35 2.70 9.12; Ta -3.67 -2.77 9.05; Ta 4.62 0.07 9.05; Al -1.43 -0.03 -10.38; Al 1.43 -0.03 -10.38; Ni 0.01 2.00 -10.37; Ni 0.01 -2.05 -10.38; Ni -5.72 -4.07 -8.35; Ni -2.86 2.00 -10.37; Ni 2.87 2.00 -10.37; Ni -2.86 -2.05 -10.38; Ni 2.87 -2.05 -10.38; Al -4.29 -0.03 -10.38; Al -1.42 -4.08 -10.38; Al 1.44 -4.08 -10.38; Al 0.44 0.72 11.41; Ni -0.95 -1.34 11.35; Ni 1.92 -1.34 11.35; Al -2.42 0.72 11.41; Ni -0.95 2.71 11.38; Ni 1.91 2.71 11.38; Al 3.31 0.72 11.41; Al 0.52 -3.40 11.41; Al -4.29 -4.08 -10.38; Ni -3.81 -1.34 11.35; Al -2.34 -3.40 11.41; Al 3.38 -3.40 11.41; Ni 0.00 -0.05 -12.40; Ni 4.78 2.71 11.38; Al -1.43 1.99 -12.40; Al 1.44 1.99 -12.40; Al -1.42 -2.06 -12.42; Al 1.44 -2.06 -12.42; Ni 2.86 -0.05 -12.40; Ni -2.87 -0.05 -12.40; Ni 0.02 -4.06 -12.40; Al -4.29 1.99 -12.40; Al -4.29 -2.06 -12.42; Ni -2.85 -4.06 -12.40; Ni -5.71 -4.06 -12.40"}, "run_times": ["relaxations with the learned potential PET-MAD, which propose the guest's sites, 3 runs (128 to 132 atoms): 65 to 93 s each on 16 vCPUs (AMD EPYC, Intel Xeon).", "r²SCAN relaxation, 14 runs (128 to 132 atoms): 71 to 1,900 s each on 8 vCPUs (AMD EPYC, AMD EPYC 9755, Intel Xeon, Intel Xeon 6975P-C, Intel Xeon Platinum 8259CL, Intel Xeon Platinum 8488C).", "r²SCAN single point, with a search for lower electronic states, in the DFT code, 3 runs (128 to 132 atoms): 30 to 75 s each on one H200.", "r²SCAN single point, with a search for lower electronic states, in the DFT code, 6 runs (128 to 432 atoms): 38 to 159 s each on one H100.", "PBEsol stresses of the perfect crystal, for its lattice, in the DFT code (2 atoms): 5 s on 16 vCPUs (AMD EPYC).", "PBEsol single point, with a search for lower electronic states, in the DFT code, 3 runs (128 to 132 atoms): 21 to 26 s each on one H200.", "PBEsol single point, with a search for lower electronic states, in the DFT code (128 atoms): 56 s on 16 vCPUs (AMD EPYC).", "RPBE stresses of the perfect crystal, for its lattice, in the DFT code (2 atoms): 7 s on 16 vCPUs (AMD EPYC).", "RPBE single point, with a search for lower electronic states, in the DFT code, 3 runs (128 to 132 atoms): 18 to 28 s each on one H200.", "RPBE single point, with a search for lower electronic states, in the DFT code (128 atoms): 88 s on 16 vCPUs (AMD EPYC).", "r²SCAN single point, with a search for lower electronic states, in the DFT code, 5 runs (132 atoms): 917 to 2,724 s each on 16 vCPUs (AMD EPYC, Intel Xeon).", "PBEsol single point, with a search for lower electronic states, in the DFT code, 3 runs (132 atoms): 30 to 36 s each on one H100.", "RPBE single point, with a search for lower electronic states, in the DFT code, 3 runs (132 atoms): 27 to 34 s each on one H100.", "r²SCAN relaxation (432 atoms): 21 s on one H100."]}